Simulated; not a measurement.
{"formula": "YIn3", "space_group": "Pm-3m", "property": "optical response and colour of a metal", "method": {"name": "r²SCAN", "program": "dft", "known_error": "In our tests on 21 metals, its reflectance near 633 nm missed the measured one by 4 percentage points in the median, but by 19 to 28 in copper, TiN and AuAl₂, and in an earlier test by 38 in VN."}, "notes": ["The spectrum is that of independent particles, without local fields or spin–orbit coupling. The free electrons' damping isn't calculated, but taken as 0.1 eV. The transitions between bands are smeared by 0.1 eV, and their lifetimes, which would smooth peaks and dips, are left out.", "A reflectance is a flat surface's at normal incidence, and the colour is that of its mirror reflection in daylight. They and ε are means over polarisations. The film is free-standing and has that mean ε, and the sunlight is AM1.5G. The sphere is far smaller than the wavelength, and a value for a range is a mean over photon energy.", "The lowest plasmon is taken as the first energy at which ε₁ rises through zero with an ε₂ under 2, or under 5 if that zero is sharp. The strongest peak of energy loss can lie far higher. Over 8 eV ε₁ often grazes zero, so the plasmon can be many eV wide, and another zero could have counted. Its energy hasn't been tested against measurement."], "caution": "The crystal's structure or ground state is in some doubt; see the notes after the results.", "structure": {"cell": {"a": 4.614}, "sites": [["Y", "1a", 0, 0, 0], ["In", "3c", 0, 0.5, 0.5]], "relaxed_in": "r²SCAN", "starting_structure": "a measured one from the Crystallography Open Database"}, "values": {"unscreened_plasma_energy_of_free_electrons_eV": 6.44, "lowest_plasmon_eV": 12.2, "interband_onset_eV": null, "reflectance_percent": {"450 nm": 70, "550 nm": 74, "633 nm": 72, "650 nm": 71}, "permittivity_at_633_nm": {"ε1": -17, "ε2": 32}, "interband_ε2": {"0.5 eV": 46, "0.75 eV": 18, "1 eV": 34, "1.25 eV": 42, "1.5 eV": 39, "2 eV": 30, "3 eV": 9.7, "5 eV": 7.3}, "plasmonic_quality_−ε1/ε2_at_633_nm": 0.54, "colour_CIELAB": {"L*": 88, "a*": 0, "b*": 3, "C*": 3}, "sunlight_absorbed_by_an_opaque_piece_percent": 29, "daylight_through_a_10_nm_film_percent": 17, "absorption_of_a_small_sphere_in_water_um2_per_um3": {"400 to 700 nm": 13, "700 to 1350 nm": 3.5}, "mean_interband_ε2_from_800_to_2500_nm": 33}, "ground_state": {"method": "r²SCAN", "program": "dft", "energy_above_hull_meV_per_atom": 0, "magnetic_order": "none"}, "notes_on_the_results": {"notes": ["With the transitions between bands, the lowest plasmon lies at 12.20 eV, where the mean ε₁ rises through zero and ε₂, with the free electrons' part, is 0.13.", "Up to 8 eV, the mean ε₂ of the transitions between bands has a local peak of 42 at 1.2 eV. It is already over 1 at 0.3 eV, the lowest energy that is looked at, so no onset is given. A clear window, in which it stays under 1 just above the plasmon, is looked for only where the plasmon lies under 5 eV.", "The absorption of a small sphere of it in water has no strong, clear peak between 0.5 and 5 eV, but rises to 69 μm² per μm³ by 5 eV. The sphere's plasmon needs ε₁ near −3.5 and a small ε₂.", "The remaining notes are on the crystal's structure and ground state.", "Learned potentials relaxed some other structures of this formula and put them higher, and DFT didn't calculate them, so one may still be lower."]}, "run_times": {"this_property": ["r²SCAN single point with independent-particle optics (4 atoms, 686 k-points, 33 empty bands): 2.3 min on 4 vCPUs (AMD EPYC)."]}}